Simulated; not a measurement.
{"formula": "MnTiTeO6", "space_group": "P-31c", "property": "lattice thermal conductivity", "of": {"temperature_K": 300}, "method": {"name": "the phonons' Boltzmann equation with three-phonon, four-phonon and isotope scattering but none by spins, and wave-like tunnelling between branches, on forces from r²SCAN+U", "program": "The DFT code, phono3py 4.13 and FourPhonon 1.3, with our own scripts for the force constants", "known_error": "In our test of r²SCAN near 300 K on 44 crystals that are bonded in three dimensions, it lay typically 13% above single crystals' measured values and 50% above polycrystals', and one in ten was off by a factor of 2. None of those was a metal or a magnet, or held hydrogen."}, "notes": ["The crystal is taken as perfectly ordered, and any mixing of its elements on one kind of site, as in a solid solution, would usually lower the conductivity, and greatly if their masses differ widely.", "The conductivity is a mean over directions, for the perfect lattice as it is at 0 K, whether or not that survives to this temperature.", "The force constants were fitted to the forces in 78 randomly displaced supercells, with Born charges found by perturbation theory with PBEsol+U, on the crystal as relaxed in that, with a U of 3.9 eV on Mn.", "The forces are those of the antiferromagnetic state that was calculated, at 0 K. Heat that the spins carry is left out, and so is their scattering of phonons. That scattering would lower the lattice's part, above all where the spins are disordered. In our test at 300 K, MnF₂, MnO and MnTe, and NiO and Fe₂O₃ with a U, came out at 0.7 to 1.4 times their measured conductivities, but Cr₂O₃ at 3.4 times.", "The strongest bonds set the cubic forces' share, which says little of a loosely held atom.", "The carriers' medians are weighted by the heat that each mode carries, and that of the free path needn't be the product of the other two. These medians follow whichever modes still carry the heat, so more scattering can raise them.", "Branches are counted from the lowest at each wavevector.", "The phonons' mesh has 405 wavevectors, and a listed mode's share of the heat is that of all its equivalent wavevectors together. The modes nearest Γ also stand for the longer waves that the mesh misses, so their shares, and those of the lowest frequencies, depend on the mesh.", "Tunnelling between branches is in the conductivity, and is left out of the shares of the heat and of the medians.", "The heat capacity and the diffusivity too are the vibrations' alone.", "Wavevectors q are in the reciprocal axes of the conventional cell.", "The values leave out spin–orbit coupling.", "The remaining notes are on the crystal's structure and ground state.", "In our tests on oxides of divalent Mn or Ni, the gap in r²SCAN with a U was mostly too narrow, by up to 1.8 eV.", "r²SCAN+U can choose the wrong magnetic order, or give one to a crystal that really has none."], "values": {"conductivity_W_per_m_K": 5.4, "conductivity_by_axis_W_per_m_K": {"a": 6.2, "b": 6.2, "c": 3.9}, "isotopically_pure_conductivity_W_per_m_K": 5.5, "conductivity_in_100_nm_grains_W_per_m_K": 4.0, "conductivity_by_axis_within_one_100_nm_grain_W_per_m_K": {"a": 4.6, "b": 4.6, "c": 2.8}, "frequency_below_which_heat_is_carried_in_100_nm_grains_cm-1": {"50%": 85, "90%": 258}, "percent_of_heat_by_the_lowest_three_branches_in_100_nm_grains": 55, "lattice_thermal_diffusivity_mm2_per_s": 2.1, "isochoric_heat_capacity_MJ_per_m3_K": 2.61, "heat_carriers": {"median_free_path_nm": 23, "median_speed_km_per_s": 3.2, "median_lifetime_ps": 7.5, "percent_of_heat_capacity_that_carries_half_the_heat": 1.0}, "frequency_below_which_heat_is_carried_cm-1": {"50%": 71, "90%": 195}, "percent_of_heat_by_frequency_cm-1": {"0 to 50": 17, "50 to 100": 51, "100 to 150": 17, "150 to 200": 5, "200 to 250": 2, "250 to 300": 1, "300 to 350": 3, "over 350": 3}, "percent_of_heat_by_branch": {"1": 16, "2": 24, "3": 24, "4": 7, "5": 9, "6": 1, "7 to 54": 19}, "modes_that_carry_the_most_heat": [{"branch": 3, "at": "q = (1/9, 0, 0)", "equivalent_wavevectors": 6, "frequency_cm-1": 61, "speed_km_per_s": 7.1, "lifetime_ps": 20, "percent_of_heat": 10.6}, {"branch": 3, "at": "q = (1/9, 0, 1/5)", "equivalent_wavevectors": 12, "frequency_cm-1": 67, "speed_km_per_s": 6.3, "lifetime_ps": 8.7, "percent_of_heat": 6.0}, {"branch": 2, "at": "q = (1/9, 0, 1/5)", "equivalent_wavevectors": 12, "frequency_cm-1": 37, "speed_km_per_s": 3.4, "lifetime_ps": 22, "percent_of_heat": 4.4}, {"branch": 3, "at": "q = (0, 0, 1/5)", "equivalent_wavevectors": 2, "frequency_cm-1": 38, "speed_km_per_s": 5.1, "lifetime_ps": 43, "percent_of_heat": 3.7}, {"branch": 2, "at": "q = (1/9, 0, 0)", "equivalent_wavevectors": 6, "frequency_cm-1": 30, "speed_km_per_s": 3.5, "lifetime_ps": 27, "percent_of_heat": 3.5}, {"branch": 2, "at": "q = (1/9, 0, 2/5)", "equivalent_wavevectors": 12, "frequency_cm-1": 56, "speed_km_per_s": 3.2, "lifetime_ps": 18, "percent_of_heat": 2.5}, {"branch": 1, "at": "q = (1/9, 0, 1/5)", "equivalent_wavevectors": 12, "frequency_cm-1": 37, "speed_km_per_s": 3.2, "lifetime_ps": 13, "percent_of_heat": 2.4}, {"branch": 2, "at": "q = (2/9, −1/9, 1/5)", "equivalent_wavevectors": 6, "frequency_cm-1": 55, "speed_km_per_s": 3.2, "lifetime_ps": 31, "percent_of_heat": 2.3}], "heat_capacity_weighted_anharmonic_linewidth_percent_of_frequency": 2.0, "cubic_forces_at_classical_thermal_displacements_percent_of_harmonic": 13, "four_phonon_percent_of_heat_carrying_phonons_scattering": 7, "tunnelling_percent_of_conductivity": 7}, "structure": {"cell": {"a": 5.12, "c": 9.267}, "sites": [["Mn", "2b", 0, 0, 0], ["Ti", "2c", "1/3", "2/3", 0.25], ["Te", "2d", "2/3", "1/3", 0.25], ["O", "12i", 0.0064, 0.3643, 0.6366]], "relaxed_in": "r²SCAN+U (U = 1.7 eV on Mn and 1.4 eV on Ti)", "starting_structure": "a calculated one from the Alexandria database"}, "ground_state": {"method": "r²SCAN+U", "program": "dft", "energy_above_hull_meV_per_atom": 30, "magnetic_order": "antiferromagnetic"}, "notes_on_the_results": {"notes": ["The conductivity would be 8% higher without four-phonon scattering, and 1% higher in the relaxation-time approximation.", "Our own correction for the longest sound waves, which phono3py's mesh samples poorly, gives 13% of the conductivity.", "The grains' walls are taken to scatter every phonon. The conductivity in grains includes 0.36 W/(m K) of tunnelling, which was calculated again with the walls' scattering added to the modes' widths. The values by axis within one grain include tunnelling.", "Tunnelling isn't calculated again for the mean values without four-phonon scattering and with one isotope of each element, but is held at 0.35 W/(m K).", "By the fitted force constants, the lowest optical mode at Γ is 76 cm⁻¹, moving the atoms mostly perpendicular to c, with 49% of its kinetic energy on Te, 34% on O and 18% on Ti; and the lowest mode of the waves that double the cell, at A, is 50 cm⁻¹, moving the atoms mostly perpendicular to c, with 42% of its kinetic energy on Te, 30% on O, 15% on Ti and 13% on Mn. A mode can be low because its atoms are heavy, so these shares needn't show which atom is held most loosely.", "A separate calculation of its harmonic spectrum, by frozen waves, found no imaginary mode at its own wavevectors."]}, "run_times": {"this_property": ["Drawing of randomly displaced supercells: 2 s on 4 vCPUs (AMD EPYC).", "r²SCAN+U single point, 82 runs (spin-polarised): from 8 s (54 atoms, 6 k-points) to 43 s (90 atoms, 2×2×2 k-mesh) on 16 vCPUs (AMD EPYC), summing to 28 min.", "PBEsol+U single point (18 atoms, 48 k-points, spin-polarised): 9 s on 4 vCPUs (AMD EPYC).", "PBEsol+U single point (18 atoms, 256 k-points, spin-polarised): 12 s on 16 vCPUs (AMD EPYC).", "PBEsol+U relaxation (18 atoms, 48 k-points, spin-polarised, 7 steps): 9 s on 16 vCPUs (AMD EPYC).", "PBEsol+U single point with band energies, 2 runs (18 atoms, 256 k-points, spin-polarised): 16 s (bands at 44 k-points) and 18 s (bands at 72 k-points) on 16 vCPUs (AMD EPYC).", "PBEsol+U DFPT permittivity and Born charges with their ground state (18 atoms, 75 k-points, further k-points of its own for the field's response, spin-polarised): 37 s on 16 vCPUs (AMD EPYC).", "phono3py and FourPhonon, phonon Boltzmann transport with three-phonon scattering and randomly sampled four-phonon processes, after a fit of force constants to given forces (18 atoms, 405 three-phonon q-points): 4.5 min on 16 vCPUs (AMD EPYC).", "Together these used 9.2 vCPU-hours."]}}